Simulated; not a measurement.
{"formula": "LaYSn", "space_group": "I4/mmm", "property": "magnetic ground state among collinear orders", "method": {"name": "r²SCAN", "program": "dft", "known_error": "On metals with no moment on V to Ni or in an f shell in our tests, it told rightly whether a magnet has a net moment or is an antiferromagnet in 4 of 7, gave moments to 7 of 18 that have no magnetic order, and made weak magnets' moments several times too large. Its competing phases and elements may have used any of our builds. Put on one zero, their energies agreed within 0.13 meV per atom in nine of ten, but about one magnetic run in fifty ended in another state."}, "notes": ["The moments are spins alone, and a site's is that within a sphere whose radius is about 0.4 of its atom's shortest bond.", "The values with spin–orbit coupling rest on a further run, with no atom moved and the spins started along c. All the others leave it out.", "The polarisation is averaged over about 0.1 eV.", "r²SCAN can give a metal moments that are too large, or that the real one lacks, and can choose the wrong order."], "caution": "Some of these results are doubtful; see the notes after them.", "values": {"magnetic_order": "ferromagnetic", "kind_of_order_is_decided_in_this_method": true, "net_moment_μB_per_formula_unit": 1.06, "magnetisation_T": 0.13, "site_moments_μB": {"La": 0.26, "Y": 0.23, "Sn": -0.06}, "spin_polarisation_at_fermi_level_percent": 56, "with_spin_orbit": {"sizes_of_spin_moments_μB": {"La": 0.27, "Y": 0.22}, "net_spin_moment_μB_per_formula_unit": 1.06}, "without_it_on_the_same_k_points": {"sizes_of_spin_moments_μB": {"La": 0.27, "Y": 0.22}, "net_spin_moment_μB_per_formula_unit": 1.05}, "list_of_orders": [{"order": "parallel spins", "energy_meV_per_magnetic_atom": 0}, {"order": "spins opposed in all of the La–La pairs at 6.21 Å (no moment on Y)", "energy_meV_per_magnetic_atom": 20}, {"order": "another order (0.1 μB on La)", "energy_meV_per_magnetic_atom": 38}]}, "structure": {"cell": {"a": 4.732, "c": 17.424}, "sites": [["La", "4e", 0, 0, 0.1782], ["Y", "4c", 0, 0.5, 0], ["Sn", "4e", 0, 0, 0.3722]], "relaxed_in": "r²SCAN", "starting_structure": "a calculated one from the Alexandria database"}, "ground_state": {"method": "r²SCAN", "program": "dft", "energy_above_hull_meV_per_atom": 0}, "notes_on_the_results": {"notes": ["By their coarse meshes of k-points, the list's energies can be several meV off.", "This is the lowest state found from 11 collinear starts. The list's distances and energies, per La or Y atom, are from rougher runs with fewer k-points, on the structure relaxed from parallel spins. With the two compared states relaxed and with the full k-points, the best other state (spins opposed in half of the La–Y pairs at 3.90 Å and all of La–La at 6.21 Å) lies 12.6 meV per La or Y atom higher. The list leaves out the state without moments, which lies at +45."]}}